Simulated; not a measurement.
{"material": "amorphous Si₀.₆Sc₀.₄O₁.₈ on Ge", "family": "amorphous insulators on silicon, germanium and other cubic channels", "design": {"channel": "Ge", "host": "Si", "guest": "Sc", "share": 0.4, "nitrogen": 0}, "what": "one cell of amorphous Si₀.₆Sc₀.₄O₁.₈", "formula": "Sc16O72Si24", "method": "Quenched from the melt with the learned potential PET-MAD, which also gave the vibrations, and relaxed with its cell in r²SCAN (our DFT code). The gap with vibrations is from one snapshot, so its difference from the gap at rest is noisy. A gap is at Γ. It passes over one filled level for every 20 anions, and up to as many empty ones that are spread over fewer than ten atoms. The optical permittivity is from r²SCAN in VASP.", "check_against_measurements": {"summary": "This method failed its check, against internal photoemission from one group on 12 channels and photoemission from seven groups on silicon. Between channels, a change in the insulator's conduction edge over the channel's valence edge was 0.68 eV off (root mean square), where 0.5 was allowed and predicting no change gives 0.70. A change of insulator was 0.69 eV off for electrons, against 0.64, and 0.87 for holes, against 0.92. Without silica, both were about twice as far off as predicting no change. Against internal photoemission, the conduction edges of insulators other than silica lay 0.5 eV too low on silicon, on average, and 0.5 eV too high on germanium. Barriers for holes were 0.7 eV too high on average, and Al₂O₃'s and HfO₂'s on silicon 0.9 to 2.3 eV too high. Nine of the alloy channels weren't compared, SiGe among them. The channel's gap, which the barrier for electrons subtracts, is unchecked, as are the density, the permittivity and the bonds.", "properties": {}}, "caveats": ["By our own rule, a cell is partly crystallised if its cations' strongest Bragg peak is over half a perfect crystal's. Glassy ones have 0.15 to 0.4 of it, and some lie between.", "The hybrid's gaps of these glasses can miss those of real films by about 2 eV either way. Silica's is 9.9 eV against a measured 8.9 (Afanas'ev and Stesmans, 2000)."], "quench_ps": 13.8, "partly_crystallised": false, "density_g_cm3": 2.662, "optical_permittivity_zz": 2.693, "gap_ev": {"r2scan": 4.627, "hse06": 5.97, "dielectric_dependent_pbe0": 8.036, "dielectric_dependent_pbe0_with_vibrations": 7.789}, "cations": {"Sc": {"anions_around": 5.438, "median_bond_angstrom": 2.096}, "Si": {"anions_around": 4.0, "median_bond_angstrom": 1.627}}, "largest_force_left_ev_angstrom": 0.045, "structure_from_learned_potential": {"lattice_angstrom": [[11.82, 0.0, 0.0], [0.0, 11.82, 0.0], [0.0, 0.0, 11.82]], "sites_fractional": [["O", 0.9027, 0.3513, 0.0287], ["O", 0.2463, 0.3096, 0.5577], ["O", 0.025, 0.0343, 0.2979], ["O", 0.3636, 0.1208, 0.5532], ["Si", 0.4611, 0.903, 0.4267], ["Si", 0.9617, 0.3496, 0.9058], ["Sc", 0.6114, 0.2788, 0.4306], ["Si", 0.0474, 0.8009, 0.5585], ["O", 0.1654, 0.7344, 0.575], ["O", 0.866, 0.3488, 0.3043], ["O", 0.9507, 0.0894, 0.5044], ["Si", 0.4095, 0.1215, 0.0602], ["O", 0.4256, 0.67, 0.3568], ["O", 0.2543, 0.9208, 0.7325], ["O", 0.0663, 0.3722, 0.3995], ["Si", 0.7951, 0.1915, 0.7925], ["Sc", 0.044, 0.9166, 0.1407], ["O", 0.8851, 0.2991, 0.5213], ["O", 0.9714, 0.0807, 0.0866], ["Sc", 0.4749, 0.6727, 0.8942], ["O", 0.2539, 0.4127, 0.2693], ["Sc", 0.7838, 0.0257, 0.06], ["O", 0.5409, 0.1702, 0.0524], ["Si", 0.1365, 0.8715, 0.7759], ["O", 0.0795, 0.2864, 0.2004], ["O", 0.0091, 0.7394, 0.1931], ["Si", 0.9053, 0.5681, 0.8215], ["O", 0.2062, 0.9895, 0.1865], ["O", 0.77, 0.6451, 0.0994], ["O", 0.5365, 0.587, 0.5797], ["O", 0.8036, 0.1481, 0.6616], ["O", 0.7785, 0.5306, 0.8481], ["O", 0.6454, 0.6302, 0.3888], ["Sc", 0.1547, 0.1395, 0.2472], ["O", 0.0655, 0.9567, 0.8589], ["O", 0.5353, 0.012, 0.4738], ["O", 0.3345, 0.7104, 0.9613], ["O", 0.914, 0.5101, 0.4687], ["O", 0.9952, 0.4798, 0.8757], ["Si", 0.2477, 0.7468, 0.0589], ["Si", 0.6277, 0.2539, 0.1244], ["Si", 0.2718, 0.4288, 0.6189], ["O", 0.0239, 0.8607, 0.6842], ["Si", 0.465, 0.5459, 0.6874], ["O", 0.4208, 0.0002, 0.1248], ["O", 0.4007, 0.8364, 0.5289], ["O", 0.5752, 0.7066, 0.1921], ["O", 0.7523, 0.608, 0.58], ["Si", 0.9294, 0.3823, 0.4208], ["O", 0.8673, 0.307, 0.811], ["Si", 0.3233, 0.2294, 0.4801], ["Sc", 0.9118, 0.7072, 0.0568], ["Si", 0.497, 0.0973, 0.5822], ["O", 0.6406, 0.3653, 0.0506], ["O", 0.3813, 0.6548, 0.7255], ["O", 0.4321, 0.2952, 0.4246], ["O", 0.169, 0.6811, 0.3377], ["Si", 0.1072, 0.6432, 0.225], ["Sc", 0.5418, 0.108, 0.859], ["O", 0.8947, 0.8741, 0.0209], ["Si", 0.6488, 0.5574, 0.5052], ["Si", 0.3304, 0.9311, 0.1997], ["O", 0.1884, 0.6354, 0.1132], ["Sc", 0.287, 0.6798, 0.4486], ["O", 0.85, 0.9249, 0.396], ["O", 0.6579, 0.4259, 0.4766], ["O", 0.5724, 0.2064, 0.5791], ["Si", 0.5508, 0.7037, 0.3249], ["O", 0.3877, 0.1083, 0.9269], ["O", 0.2604, 0.1915, 0.3635], ["O", 0.3687, 0.9369, 0.3325], ["Si", 0.8421, 0.1695, 0.5308], ["Sc", 0.3791, 0.3065, 0.2615], ["O", 0.0619, 0.8993, 0.4663], ["O", 0.9413, 0.722, 0.5259], ["Sc", 0.7053, 0.9814, 0.3543], ["O", 0.1898, 0.4636, 0.7211], ["O", 0.0629, 0.2583, 0.9017], ["O", 0.7494, 0.1865, 0.1298], ["Si", 0.6388, 0.8622, 0.8806], ["Sc", 0.6501, 0.4538, 0.913], ["Si", 0.8873, 0.6022, 0.5644], ["Sc", 0.9048, 0.2653, 0.1644], ["Sc", 0.0176, 0.1047, 0.9262], ["Sc", 0.2031, 0.6276, 0.7091], ["O", 0.6212, 0.7759, 0.9875], ["O", 0.3277, 0.2002, 0.1382], ["O", 0.2709, 0.5418, 0.5395], ["O", 0.8543, 0.0919, 0.8741], ["Sc", 0.4044, 0.8717, 0.6964], ["O", 0.3263, 0.8025, 0.1597], ["O", 0.6653, 0.2184, 0.8298], ["Si", 0.6403, 0.6722, 0.0792], ["O", 0.6399, 0.9891, 0.9331], ["O", 0.9422, 0.5807, 0.6892], ["O", 0.751, 0.8453, 0.8077], ["O", 0.5705, 0.8393, 0.3674], ["Sc", 0.9095, 0.8575, 0.8429], ["O", 0.5236, 0.8248, 0.8119], ["O", 0.1457, 0.8362, 0.0366], ["O", 0.0543, 0.5154, 0.2302], ["O", 0.4031, 0.4259, 0.6656], ["Si", 0.1185, 0.4004, 0.2743], ["O", 0.5362, 0.5305, 0.8034], ["O", 0.1484, 0.7424, 0.8155], ["Si", 0.9694, 0.987, 0.4148], ["O", 0.7232, 0.9682, 0.1956], ["O", 0.4979, 0.0261, 0.7007], ["O", 0.9264, 0.6912, 0.8844], ["O", 0.5701, 0.5771, 0.0096], ["O", 0.5655, 0.2746, 0.2474], ["O", 0.7421, 0.1446, 0.4356]]}, "structure_after_r2scan": {"lattice_angstrom": [[11.352, -0.105, 0.008], [-0.105, 11.758, -0.26], [0.008, -0.26, 11.905]], "sites_fractional": [["O", 0.9097, 0.3745, 0.0383], ["O", 0.2352, 0.2973, 0.5548], ["O", 0.0221, 0.0247, 0.2981], ["O", 0.3568, 0.1099, 0.5457], ["Si", 0.4615, 0.8931, 0.42], ["Si", 0.9625, 0.3648, 0.9133], ["Sc", 0.6141, 0.2781, 0.436], ["Si", 0.0603, 0.8133, 0.5617], ["O", 0.179, 0.7431, 0.5786], ["O", 0.8535, 0.3424, 0.3154], ["O", 0.966, 0.1051, 0.5033], ["Si", 0.3979, 0.1149, 0.0613], ["O", 0.4308, 0.6566, 0.3453], ["O", 0.2635, 0.9372, 0.7283], ["O", 0.0647, 0.3696, 0.4101], ["Si", 0.796, 0.1889, 0.7992], ["Sc", 0.0328, 0.9141, 0.1481], ["O", 0.8785, 0.3088, 0.5333], ["O", 0.9854, 0.0985, 0.0954], ["Sc", 0.4677, 0.6636, 0.8937], ["O", 0.2592, 0.4202, 0.2848], ["Sc", 0.7825, 0.0276, 0.0637], ["O", 0.5259, 0.1801, 0.0432], ["Si", 0.1467, 0.8829, 0.7787], ["O", 0.0778, 0.2957, 0.2064], ["O", 0.9965, 0.7439, 0.2069], ["Si", 0.9075, 0.5781, 0.8107], ["O", 0.2025, 0.9809, 0.1759], ["O", 0.7929, 0.6393, 0.0676], ["O", 0.5331, 0.599, 0.5759], ["O", 0.8146, 0.1485, 0.6677], ["O", 0.775, 0.5367, 0.8221], ["O", 0.6576, 0.6276, 0.3904], ["Sc", 0.1436, 0.1388, 0.2296], ["O", 0.0781, 0.9648, 0.8707], ["O", 0.5377, 0.0051, 0.4702], ["O", 0.3166, 0.6723, 0.9614], ["O", 0.9105, 0.516, 0.467], ["O", 0.9944, 0.4956, 0.8781], ["Si", 0.2352, 0.7271, 0.0581], ["Si", 0.6217, 0.2632, 0.1147], ["Si", 0.2616, 0.4214, 0.6123], ["O", 0.0291, 0.8721, 0.6884], ["Si", 0.462, 0.5459, 0.6793], ["O", 0.4268, 0.005, 0.1356], ["O", 0.4043, 0.8239, 0.5202], ["O", 0.6009, 0.6882, 0.1892], ["O", 0.7563, 0.6205, 0.588], ["Si", 0.923, 0.3831, 0.4286], ["O", 0.8556, 0.3146, 0.8282], ["Si", 0.315, 0.2164, 0.475], ["Sc", 0.9457, 0.7061, 0.04], ["Si", 0.4946, 0.0908, 0.5804], ["O", 0.6437, 0.3695, 0.0396], ["O", 0.3748, 0.6529, 0.7201], ["O", 0.4305, 0.283, 0.4235], ["O", 0.1715, 0.6975, 0.3437], ["Si", 0.0948, 0.6486, 0.2409], ["Sc", 0.5284, 0.0959, 0.8586], ["O", 0.8979, 0.8802, 0.0225], ["Si", 0.6526, 0.5637, 0.508], ["Si", 0.3301, 0.9251, 0.1959], ["O", 0.1701, 0.6246, 0.1241], ["Sc", 0.2937, 0.6695, 0.4496], ["O", 0.8537, 0.9242, 0.419], ["O", 0.6575, 0.4293, 0.4866], ["O", 0.5706, 0.2041, 0.5802], ["Si", 0.5624, 0.6928, 0.3181], ["O", 0.3689, 0.0833, 0.9321], ["O", 0.2508, 0.1832, 0.3557], ["O", 0.3649, 0.9244, 0.3285], ["Si", 0.8479, 0.1741, 0.5379], ["Sc", 0.3759, 0.3016, 0.2637], ["O", 0.0789, 0.9127, 0.4755], ["O", 0.9509, 0.7307, 0.5249], ["Sc", 0.7102, 0.9789, 0.3627], ["O", 0.1889, 0.4568, 0.7231], ["O", 0.0666, 0.274, 0.9034], ["O", 0.7448, 0.1923, 0.1201], ["Si", 0.6334, 0.8611, 0.8879], ["Sc", 0.6546, 0.4468, 0.897], ["Si", 0.8951, 0.6122, 0.5635], ["Sc", 0.9008, 0.2794, 0.1646], ["Sc", 0.0331, 0.1179, 0.9347], ["Sc", 0.1835, 0.6221, 0.7039], ["O", 0.625, 0.7757, 0.9919], ["O", 0.3082, 0.195, 0.1354], ["O", 0.2464, 0.5337, 0.5369], ["O", 0.863, 0.0936, 0.8773], ["Sc", 0.4008, 0.8528, 0.691], ["O", 0.3274, 0.798, 0.1425], ["O", 0.6581, 0.206, 0.8298], ["Si", 0.6564, 0.6654, 0.0673], ["O", 0.6337, 0.99, 0.9435], ["O", 0.9634, 0.5862, 0.6823], ["O", 0.7449, 0.8508, 0.8071], ["O", 0.5758, 0.8322, 0.3579], ["Sc", 0.9087, 0.8742, 0.8448], ["O", 0.5099, 0.8239, 0.8241], ["O", 0.122, 0.8069, 0.0353], ["O", 0.0457, 0.5193, 0.2584], ["O", 0.4027, 0.4249, 0.6422], ["Si", 0.1185, 0.4059, 0.2895], ["O", 0.5322, 0.525, 0.7942], ["O", 0.1645, 0.7539, 0.8103], ["Si", 0.9784, 0.9909, 0.4223], ["O", 0.7424, 0.9763, 0.2052], ["O", 0.4974, 0.0179, 0.6942], ["O", 0.9299, 0.7056, 0.8682], ["O", 0.5755, 0.5729, 0.9964], ["O", 0.5611, 0.2848, 0.2394], ["O", 0.7452, 0.1427, 0.4426]]}, "run_times": ["r²SCAN and HSE06 on the channel's crystal in our DFT code (8 atoms): 44 s on 16 vCPUs (Intel Xeon).", "melt, quench and vibrations of the glass with PET-MAD, 6 runs (112 atoms): 978 to 3,005 s each on 4 vCPUs (AMD EPYC, Intel Xeon).", "r²SCAN relaxation of the glass in our DFT code, 6 runs (112 atoms): 117 to 459 s each on 16 vCPUs (AMD EPYC).", "levels of the glass in our DFT code, once with HSE06 and twice with dielectric-dependent PBE0, 6 runs (112 atoms): 226 to 379 s each on 16 vCPUs (AMD EPYC, Intel Xeon).", "melt and quench of the insulator on the channel with PET-MAD, 10 runs (244 atoms): 617 to 1,587 s each on 16 vCPUs (AMD EPYC, Intel Xeon).", "r²SCAN relaxation of the stack in our DFT code, 10 runs (244 atoms): 232 to 1,167 s each on 16 vCPUs (AMD EPYC, Intel Xeon)."]}